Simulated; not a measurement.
{"formula": "Pd5AlGe", "space_group": "P4/mmm", "property": "surface energy and work function", "of": {"face": "(0 0 1)", "terminations": ["Ge, with 2 Pd at 1.51 Å beneath it as cut", "2 Pd, with PdAl at 1.88 Å beneath it as cut"]}, "method": {"name": "r²SCAN on a slab", "program": "dft", "known_error": "In our r²SCAN tests, work functions were 0.2 eV too low on average and up to 0.7 (37 faces of 16 crystals), and five elements' mean surface energies within 21% of measurement; compounds' are untested."}, "notes": ["The surface stress is rough: in our test on one face of a metal, it went from 0.8 to 1.9 N/m with the mesh and the thickness.", "The cut breaks 25.4 Pd–Ge (2.50 Å) and 12.7 Pd–Pd (3.03 Å) bonds per nm², for the two new faces together.", "The slab's two sides differ, so its energy and stress are their means, and any pair of numbers is in the order of the terminations.", "The slab is bare and stoichiometric. A learned potential (PET-OMat) chose its cut and starting positions, from which r²SCAN relaxed it, with its middle held. A reconstruction may have been missed, and no other thickness was tried."], "values": {"mean_surface_energy_J_per_m2": 1.73, "work_function_eV": [4.79, 4.88], "mean_tensile_surface_stress_averaged_over_directions_N_per_m": 1.3, "outer_atoms_move_out_from_slab_middle_A": [{"Ge": -0.08}, {"Pd": -0.09}]}, "structure": {"cell": {"a": 3.968, "c": 6.791}, "sites": [["Pd", "1a", 0, 0, 0], ["Pd", "4i", 0, 0.5, 0.2769], ["Al", "1c", 0.5, 0.5, 0], ["Ge", "1b", 0, 0, 0.5]], "relaxed_in": "r²SCAN", "starting_structure": "a calculated one from the Alexandria database", "slab": {"atoms": 14, "thickness_A": 13.6, "surface_cell": {"a": 3.97, "b": 3.97, "gamma": 90.0}}}, "ground_state": {"method": "r²SCAN", "program": "dft", "energy_above_hull_meV_per_atom": 17, "magnetic_order": "none"}, "notes_on_the_results": {"notes": ["Another cut of this face gives 1.7 J/m²."]}, "run_times": {"this_property": ["The learned potential PET-OMat, first guess at the structure, which DFT may not use (7 atoms): 8 s on 4 vCPUs (AMD EPYC).", "The learned potential PET-OMat, screening and relaxations of candidate slabs, 3 runs (at most 112 atoms): from 40 s (1 face) to 5.3 min (13 faces) on 16 vCPUs (AMD EPYC), summing to 7.0 min.", "r²SCAN relaxation in a fixed cell, 5 runs (cell with vacuum): from 17 s (14 atoms, 100 k-points, 5 steps) to 1.7 min (56 atoms, 30 k-points, 4 steps) on 16 vCPUs (Intel Xeon), summing to 4.2 min.", "r²SCAN single point, 6 runs: from 25 s (28 atoms, 100 k-points, cell with vacuum) to 2.7 min (56 atoms, 56 k-points, cell with vacuum) on 16 vCPUs (Intel Xeon), summing to 6.5 min.", "r²SCAN single point, 4 runs: from 23 s (7 atoms, 1,960 k-points) to 55 s (7 atoms, 2,100 k-points) on 4 vCPUs (Intel Xeon), summing to 2.6 min.", "Together these used 4.9 vCPU-hours.", "These runs were for 5 cuts of its faces together."]}}